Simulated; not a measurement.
{"step": "SiHOC(CF3)(CHC(CF3)(O))* → hfac* + SiH*", "abbreviations": {"hfac": "hexafluoroacetylacetonate, C5HO2F6"}, "face": "Rh(211)", "about": "Part of a network of reactions for the thermal atomic layer deposition of Rh on itself. The slab was cut from the crystal at rev-vdW-DF2's lattice (a = 3.811 Å), and is 8.4 Å thick, with its lowest 50% of atoms held. It has (111) terraces three atoms wide, between (100) steps. In rev-vdW-DF2's tests of this slab with Cl, CO and an adatom, a finer k-mesh than the energies' moved an energy of adsorption by up to 0.02 eV (1.3%), a wider cell (where the site was the same) by 0.006 eV (0.4%), and more held layers by 0.03 eV (1.7%), where the percentages are of those energies' mean size. The clean slab has no moment in rev-vdW-DF2, but r²SCAN+rVV10 has a magnetic state that is 2 meV an atom lower, which isn't used.", "method": "Plane-wave PAW DFT in our DFT code. rev-vdW-DF2 made the structures and vibrations, from starts that learned potentials proposed, and r²SCAN+rVV10, optB88-vdW and RPBE are single points on those structures. optB88-vdW is close kin to rev-vdW-DF2, so their agreement shows little, and RPBE has no dispersion, so it binds large fragments too weakly. A star marks what is adsorbed. Each fragment is alone in its cell on a clean face, where a film that grows is crowded and rough. Energies are electronic, with no zero-point energy unless they say so. The slab is Rh120, with its lowest 60 atoms held, in a cell of 1.78 nm² by 25 Å, with a dipole correction. Its k-mesh is 2×2 shifted for structures and 2×2 shifted for energies, which are extrapolated from a Gaussian smearing of 0.2 eV. Each energy had a search for lower electronic states. rev-vdW-DF2's also tested for a magnet, and the other methods have spin only where it found one. Wavenumbers are with the slab held still, so by the reduced mass the stretch of a bond to one of its atoms is too low, by up to about half where that atom is much the lighter. Reactants and products are each at their lowest found, and apart, from runs that aren't among those timed here. Atoms count as bonded within 1.22 times the sum of their covalent radii plus 0.1 Å, and hollows of different stacking aren't told apart.", "search": "The learned potential PET-MAD began 18 scans and 40 guesses with the bonds half made, and refined the lowest, which it also tried at 24 other places. Another learned potential climbed from 32 copies of the lowest tops. DFT tried 2 of the lowest paths, and a lower one may exist. Moves between sites and conformers are taken to be faster than the step. One calculator jumped between all these structures, which is the likely cause of any warning on its trajectory's energy.", "known_errors": ["Against 15 barriers of small molecules on Ru, Rh, Ir and NiAl, derived from measurements (three are those of functionals that match molecular beams, one of them RPBE), the mean absolute error was 0.41 eV (46% of the mean size) in rev-vdW-DF2, 0.50 (55%) in r²SCAN+rVV10, 0.35 (39%) in optB88-vdW and 0.16 (18%) in RPBE. On average rev-vdW-DF2 put the 7 from the gas 0.56 eV (77%) too low, the 5 splittings on the surface 0.29 eV (31%) too low and the 3 recombinations 0.28 eV (22%) too high. In rev-vdW-DF2, 29 differences between them of over 0.2 eV (0.87 on average) were 58% off, and 86% had the right sign. So rev-vdW-DF2 missed our pass mark (0.2 eV and 25%, with differences under 50% off and 85% right in sign). RPBE met it. Trends between faces are barely tested. No measured case had a halogen, a precursor or a large ligand, or was on Mo or a silicide.", "A random 162 steps were searched again on PET-MAD alone, about three times as hard and from another seed. In rev-vdW-DF2 its top was over 0.1 eV lower (about 14% of a typical barrier) in 24, and that much higher in 11. Only 10 of the lower ones were converged saddles that lead to the products, and those were at most 0.5 eV lower.", "As a test of the program alone, VASP made r²SCAN+rVV10 single points on the same structures for 1099 steps of smaller fragments without spin. Its barriers differed from our DFT code's by a mean 0.004 eV (0.6% of their mean size), and by at most 0.03."], "outcome": "The top is a saddle that was converged on DFT's forces, with a negative curvature along its mode. DFT relaxations from its two sides gave the structures before and after it. Those could stop at 0.05 eV/Å, so either may be a shelf and no true minimum. The saddle's mode hardly changes the reacting O–Si distance, so it's mainly another motion, such as a turn, a slide or an approach to the slab.", "reaction_energy_eV": {"rev-vdW-DF2": -0.48, "r²SCAN+rVV10": -0.68, "optB88-vdW": -0.32, "RPBE": -0.09, "range": "0.59 eV, 150% of their mean size (0.36 eV without RPBE)", "signs": "agree"}, "in_rev-vdW-DF2": {"apart": {"SiHOC(CF3)(CHC(CF3)(O))*": "O to 1 Rh; C to 1 Rh (×2); Si to 4 Rh", "hfac*": "O to 2 Rh (×2); C to 1 Rh (×3)", "SiH*": "Si to 5 Rh"}, "along_the_path": {"before": {"eV_against_the_top_on_the_structures_mesh": -0.03, "parting_O6–Si7_Å": 1.72, "bonded": "O to 1 Rh; C to 1 Rh (×3); Si to 5 Rh"}, "top": {"eV_against_the_top_on_the_structures_mesh": 0.0, "parting_O6–Si7_Å": 1.77, "bonded": "O to 2 Rh; C to 1 Rh (×3); O to 1 Rh; Si to 5 Rh"}, "after": {"eV_against_the_top_on_the_structures_mesh": -0.62, "parting_O6–Si7_Å": 2.79, "bonded": "O to 2 Rh; C to 1 Rh (×3); O to 1 Rh; Si to 5 Rh"}}, "at_the_top": {"bonds_to_the_slab_Å": {"O1–Rh(s)": [2.1, 2.35], "C2–Rh(s)": [2.08], "C3–Rh(s)": [2.22], "C5–Rh(s)": [2.19], "O6–Rh(s)": [2.37], "Si7–Rh(s)": [2.41, 2.51, 2.57, 2.58, 2.79]}, "own_bonds_Å": {"O1–C2": 1.39, "C2–C3": 1.52, "C3–C5": 1.51, "C5–O6": 1.39, "O6–Si7": 1.77, "Si7–H8": 1.5, "C5–C9": 1.55, "C9–F10": 1.37, "C9–F11": 1.35, "C9–F12": 1.35, "C2–C13": 1.55, "C13–F14": 1.38, "C13–F15": 1.35, "C13–F16": 1.34}, "bader_charge_e": -0.46, "bader_charges_e": {"O1": -0.93, "C2": 0.47, "C3": -0.1, "C5": 0.44, "O6": -1.22, "Si7": 1.69, "C9": 1.74, "F10": -0.63, "F11": -0.63, "F12": -0.61, "C13": 1.73, "F14": -0.63, "F15": -0.61, "F16": -0.64}, "work_function_eV": {"clean": 5.14, "with_it": 5.43}, "d_band_centre_of_the_bonded_atoms_when_clean_eV": -1.78, "largest_move_of_a_slab_atom_Å": 0.28, "wavenumbers_cm-1": "35i 47 57 62 75 99 112 136 141 163 184 214 223 237 268 304 321 366 385 405 436 470 485 501 523 538 567 593 659 673 692 725 759 816 904 922 988 999 1048 1059 1095 1110 1120 1164 1176 1276 2058 2931", "structure_Å": "O1 0.00 0.00 1.21; C2 -0.41 -1.33 1.24; C3 -1.91 -1.47 1.05; H4 -2.39 -0.56 1.44; C5 -2.70 -2.68 1.51; O6 -2.11 -3.91 1.73; Si7 -1.36 -5.10 0.66; H8 -0.77 -5.85 1.82; C9 -3.55 -2.42 2.78; F10 -4.31 -1.28 2.66; F11 -4.41 -3.44 3.02; F12 -2.79 -2.27 3.88; C13 0.30 -1.92 2.49; F14 1.64 -1.63 2.47; F15 -0.19 -1.35 3.61; F16 0.21 -3.25 2.64; Rh(s) -0.36 0.82 -0.68; Rh(s) 2.03 -0.05 0.03; Rh(s) 0.25 -1.91 -0.64; Rh(s) -2.20 -1.03 -1.11; Rh(s) -3.84 -3.94 0.11; Rh(s) -1.68 -3.62 -1.43; Rh(s) -1.14 -6.29 -1.42; Rh(s) 0.72 -4.52 -0.63; Rh(s) -3.30 -6.66 0.02"}}, "notes": ["Whatever has over nine atoms other than H is in a wider cell than the rest. Each energy is taken against its own cell's clean slab."], "run_times": ["a search for a fragment's poses with the learned potential PET-MAD (136 atoms): 2,178 s on 16 vCPUs (Intel Xeon).", "a search for a step's saddles with the learned potential PET-MAD (136 atoms): 2,764 s on 16 vCPUs (Intel Xeon).", "rev-vdW-DF2 search for a saddle and its ends in our DFT code, with the learned potential PET-MAD choosing the steps, 2 runs (136 atoms): 2,843 to 3,266 s each on 16 vCPUs (AMD EPYC, Intel Xeon).", "rev-vdW-DF2 relaxation of a slab in our DFT code (120 atoms): 124 s on 16 vCPUs (AMD EPYC).", "rev-vdW-DF2 single point on a slab in our DFT code, with a search for lower electronic states, 3 runs (120 to 136 atoms): 351 to 678 s each on 16 vCPUs (AMD EPYC, Intel Xeon).", "r²SCAN+rVV10 single point on a slab in our DFT code, with a search for lower electronic states, 2 runs (120 to 136 atoms): 295 to 546 s each on 16 vCPUs (AMD EPYC).", "optB88-vdW single point on a slab in our DFT code, with a search for lower electronic states, 2 runs (120 to 136 atoms): 85 to 103 s each on 16 vCPUs (AMD EPYC).", "RPBE single point on a slab in our DFT code, with a search for lower electronic states, 2 runs (120 to 136 atoms): 172 to 174 s each on 16 vCPUs (Intel Xeon).", "searches for saddles and their ends with a learned potential, and not DFT (136 atoms): 34 s on one shared H100.", "rev-vdW-DF2 force constants of an adsorbate by finite differences in our DFT code, 3 runs (136 atoms): 2,958 to 5,416 s each on 16 vCPUs (Intel Xeon)."]}